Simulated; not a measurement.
{"formula": "Hf2Ni2InSb", "space_group": "I-42d", "property": "band gap", "method": {"name": "HSE06, without phonons or spin–orbit coupling, but for the values that name the coupling", "program": "dft", "known_error": "In our tests on eight compounds of Cr, Fe, Co or Ni without moments, HSE06's gap was always wider than the measured one, by 0.5 to 2.3 eV, about as much as it lay above plain r²SCAN's."}, "notes": ["The change that spin–orbit coupling makes to the gap is from HSE06 made self-consistent with it."], "structure": {"cell": {"a": 6.07, "c": 12.166}, "sites": [["Hf", "8c", 0, 0, 0.2454], ["Ni", "8d", 0.2603, 0.25, 0.125], ["In", "4a", 0, 0, 0], ["Sb", "4b", 0, 0, 0.5]], "relaxed_in": "r²SCAN", "starting_structure": "a calculated one from the Open Quantum Materials Database"}, "values": {"band_gap_eV": 0.45, "gap_type": "direct", "valence_top_at": "Γ", "conduction_bottom_at": "Γ", "least_direct_gap_eV": 0.45, "band_gap_with_spin_orbit_eV": 0.38, "least_direct_gap_with_spin_orbit_eV": 0.38}, "ground_state": {"method": "r²SCAN", "program": "dft", "energy_above_hull_meV_per_atom": 0, "band_gap_eV": 0.49, "band_gap_with_spin_orbit_eV": 0.42, "magnetic_order": "none"}, "run_times": {"this_property": ["HSE06 single point with band energies (12 atoms, 75 k-points, bands at 5 k-points): 95 s on 16 vCPUs (AMD EPYC).", "HSE06 single point (12 atoms, 16 k-points): 17 s on 16 vCPUs (AMD EPYC).", "HSE06+SOC single point (12 atoms, 16 k-points): 2.3 min on 16 vCPUs (AMD EPYC).", "Together these used 66 vCPU-minutes."]}}